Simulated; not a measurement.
{"formula": "Cs2TlScF6", "space_group": "Fm-3m", "property": "effective masses", "method": {"name": "r²SCAN without spin–orbit coupling or phonons, as the bare bands' conductivity masses, averaged over each edge's carriers at 300 K", "program": "The DFT code and BoltzTraP2 26.3.1", "known_error": "Without spin–orbit coupling, masses in compounds of Tl, Pb, Bi, Po or At can be far off, and in our tests on two lead chalcogenides were about four times the measured ones or more."}, "notes": ["The distance to the next band is the least at one k-point, among the states within 0.1 eV of the edge.", "Spin–orbit coupling on its heavy atoms can change the masses markedly.", "Coordinates of k are in the reciprocal axes of the conventional cell.", "The remaining notes are on the crystal's structure and ground state.", "The gap of a halide in r²SCAN is typically 25 to 35% too narrow, by our tests.", "With spin–orbit coupling a gap in r²SCAN is usually too narrow, so it needn't be nearer the real one than the gap without."], "values": {"electron_mass_mₑ": 1.1, "electron_density_of_states_mass_mₑ": 3.3, "effective_density_of_conduction_states_at_300_K_per_cm3": 1.5e+20, "conduction_bottom_at": "near k = (0.49, 0, 0)", "distance_to_the_next_conduction_band_eV": 0.25, "hole_mass_mₑ": 1.4, "hole_density_of_states_mass_mₑ": 3.2, "effective_density_of_valence_states_at_300_K_per_cm3": 1.4e+20, "valence_top_at": "L", "distance_to_the_next_valence_band_eV": 1.84}, "structure": {"cell": {"a": 9.37}, "sites": [["Cs", "8c", 0.25, 0.25, 0.25], ["Tl", "4a", 0, 0, 0], ["Sc", "4b", 0.5, 0.5, 0.5], ["F", "24e", 0.2846, 0, 0]], "relaxed_in": "r²SCAN", "starting_structure": "a calculated one from the Materials Project"}, "ground_state": {"method": "r²SCAN", "program": "dft", "energy_above_hull_meV_per_atom": 0, "magnetic_order": "none"}, "run_times": {"this_property": ["r²SCAN single point with band energies (10 atoms, 4×4×4 k-mesh, bands at 20 k-points): 7 s on 4 vCPUs (AMD EPYC).", "r²SCAN single point with band energies, 4 runs (10 atoms, 4×4×4 k-mesh): from 5 s (bands at 133 k-points) to 11 s (bands at 320 k-points) on 16 vCPUs (AMD EPYC), summing to 31 s.", "BoltzTraP2, band interpolation and Boltzmann transport (10 atoms, 4 bands, 237 irreducible k-points): 5 s on 4 vCPUs (Intel Xeon).", "Together these used 9.1 vCPU-minutes."]}}